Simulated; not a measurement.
{"formula": "SrMg2Ir2", "space_group": "I4/mmm", "property": "plasma frequency and Fermi velocity", "method": {"name": "r²SCAN", "program": "The DFT code and BoltzTraP2 26.3.1", "known_error": "In our tests on 28 metals, its plasma frequencies missed the measured ones by 13% in the median and were mostly too high, most of all in the magnets Fe and FeSn, at 1.7 and 2.6 times the measured."}, "notes": ["BoltzTraP2 interpolated the bands from 3159 irreducible k-points. The sums over the Fermi surface are at 300 K, without spin–orbit coupling. The plasma frequency is Drude's, unscreened. All electrons are taken to have one mean free path λ, which isn't calculated. Correlations that make electrons heavier are left out."], "caution": "Some of these results are doubtful; see the notes after them.", "values": {"plasma_frequency_eV": 1.32, "rms_fermi_velocity_1e5_m_per_s": 3.1, "resistivity_times_mean_free_path_1e-16_ohm_m2": 102, "lowest_plasma_frequency_eV": 0.91, "highest_plasma_frequency_eV": 1.89, "resistivity_times_mean_free_path_along_best_axis_1e-16_ohm_m2": 52.4, "resistivity_times_mean_free_path_along_worst_axis_1e-16_ohm_m2": 194}, "structure": {"cell": {"a": 4.397, "c": 10.942}, "sites": [["Sr", "2a", 0, 0, 0], ["Mg", "4d", 0, 0.5, 0.25], ["Ir", "4e", 0, 0, 0.3893]], "relaxed_in": "r²SCAN", "starting_structure": "a calculated one from the Open Quantum Materials Database"}, "ground_state": {"method": "r²SCAN", "program": "dft", "energy_above_hull_meV_per_atom": 75, "magnetic_order": "none"}, "notes_on_the_results": {"notes": ["The plasma frequency is 0.91 eV in the ab plane and 1.89 along c, with a root mean square of 1.32. On their own k-mesh, these sums have 0.15 states per eV and atom at the Fermi level.", "The resistivity times λ is 194 × 10⁻¹⁶ Ω m² in the ab plane and 52.4 along c, with a harmonic mean of 102.", "In this method it has few carriers, whose number rests on a slight overlap of the bands, so these figures are only rough.", "The remaining notes are on the crystal's structure and ground state.", "The ground state's bands, in r²SCAN, touch or overlap only slightly, and that functional can close a real gap.", "Spin–orbit coupling takes the ground state's density of states at the Fermi level from 0.17 to 0.25 per eV per atom."]}, "run_times": {"this_property": ["r²SCAN single point with band energies, 6 runs (5 atoms, 400 k-points): from 9 s (bands at 89 k-points) to 31 s (bands at 320 k-points) on 4 vCPUs, summing to 96 s.", "r²SCAN single point with band energies, 4 runs (5 atoms, 400 k-points): from 6 s (bands at 444 k-points) to 10 s (bands at 1,183 k-points) on 16 vCPUs (AMD EPYC), summing to 32 s.", "BoltzTraP2, band interpolation and Boltzmann transport, 5 runs (5 atoms, 5 bands): from 4 s (89 irreducible k-points) to 69 s (3,159 irreducible k-points) on 4 vCPUs (Intel Xeon), summing to 93 s.", "Together these used 21 vCPU-minutes."]}}